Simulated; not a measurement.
{"formula": "Cu3Ag", "space_group": "P2_1/m", "property": "Bader charges", "method": {"name": "r²SCAN, with Bader's analysis of the density", "program": "our DFT code", "known_error": "In our tests on over 100 crystals, our DFT code's and VASP's mean charges of an element differed by 0.01 e in the median, and by about 0.3 e at most, in perchlorates, where our DFT code's match a calculation with all the electrons."}, "notes": ["A Bader charge is not an oxidation state: in a salt it's usually smaller, and in an alloy it also counts how the atoms share the space.", "Our own script averages the atoms' charges, and gives any maximum of the density on a bond between two like atoms of a non-metal or metalloid to those atoms.", "Electrons between the atoms, as in an electride, count as an atom's unless the density has a maximum there."], "caution": "The crystal's structure or ground state is in some doubt; see the notes after the results.", "structure": {"cell": {"a": 6.388, "b": 2.721, "c": 6.753, "beta": 117.99}, "sites": [["Cu", "2e", 0.0262, 0.25, 0.3595], ["Cu", "2e", 0.335, 0.25, 0.8546], ["Cu", "2e", 0.6106, 0.25, 0.4213], ["Ag", "2e", 0.7809, 0.25, 0.8693]], "relaxed_in": "r²SCAN", "starting_structure": "a calculated one from the Open Quantum Materials Database"}, "values": {"mean_charges_e": {"Cu": 0.02, "Ag": -0.07}, "mean_basin_volumes_Å3": {"Cu": 12.0, "Ag": 15.9}}, "ground_state": {"method": "r²SCAN", "program": "our DFT code", "energy_above_hull_meV_per_atom": 85, "magnetic_order": "none"}, "notes_on_the_results": {"notes": ["The remaining notes are on the crystal's structure and ground state.", "The crystal's relaxation moved far from the starting structure.", "Another structure of this formula, one from OQMD in space group P4/nmm, lies 28 meV per atom below the crystal."]}, "run_times": {"this_property": ["Our DFT code, r²SCAN single point with Bader charges (8 atoms, 840 k-points): 18 s on 16 vCPUs (AMD EPYC)."]}}